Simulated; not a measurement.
{"formula": "C12H8CdCl2N2", "space_group": "C2/c", "property": "relaxed structure and formation energy", "method": {"name": "r²SCAN+rVV10", "program": "dft", "known_error": "On molecular and organic crystals with hydrogen in our tests, none with a Hubbard U, it put 14 formation energies 0.1 eV per atom below their measured enthalpies, and made volumes 5% too small, on average. Its competing phases and elements may have used any of our builds. Put on one zero, their energies agreed within 0.13 meV per atom in nine of ten, but about one magnetic run in fifty ended in another state."}, "notes": ["The hull is built from a list of measured and predicted phases of these elements, in the same method. Most of those were relaxed by a learned potential and then loosely by DFT, which in a few left the potential's cell as it was.", "The formation energy leaves out zero-point energy, which matters with so much hydrogen.", "An organic compound can lie far above the hull and still keep, since its bonds change only over high barriers.", "The groups are judged by their atoms' distances, and leave out bonds to metals.", "A label such as H1 counts that element's sites, in the structure's order.", "The formation energy is relative to N₂ molecules, H₂ molecules, hcp Cd, graphite and Cl₂ molecules.", "Our list of phases has no other structure of this formula, so none was compared.", "The gap in r²SCAN+rVV10 is typically 20 to 30% too narrow, by our tests."], "caution": "Some of these results are doubtful; see the notes after them.", "structure": {"cell": {"a": 16.267, "b": 10.485, "c": 7.168, "beta": 107.71}, "sites": [["N", "8f", 0.0763, 0.2447, 0.3992], ["H", "8f", 0.0705, 0.1919, 0.8765], ["H", "8f", 0.1746, 0.339, 0.5973], ["H", "8f", 0.1955, 0.0701, 0.0929], ["H", "8f", 0.2581, 0.1393, 0.7282], ["Cd", "4e", 0, 0.4276, 0.25], ["C", "8f", 0.0391, 0.1025, 0.8197], ["C", "8f", 0.0409, 0.132, 0.326], ["C", "8f", 0.081, 0.0142, 0.3953], ["C", "8f", 0.1507, 0.2456, 0.541], ["C", "8f", 0.1619, 0.0184, 0.5399], ["C", "8f", 0.1966, 0.1341, 0.6142], ["Cl", "8f", 0.1002, 0.4242, 0.0046]], "relaxed_in": "r²SCAN+rVV10", "before_relaxation": {"source": "a measured one from the Crystallography Open Database", "space_group": "C2/c", "cell": {"a": 16.969, "b": 10.515, "c": 7.238, "beta": 110.71}, "sites": [["N", "8f", 0.0758, 0.2464, 0.4002], ["H", "8f", 0.0636, 0.175, 0.8647], ["H", "8f", 0.1748, 0.3245, 0.6001], ["H", "8f", 0.1921, 0.0495, 0.0955], ["H", "8f", 0.2478, 0.1397, 0.7126], ["Cd", "4e", 0, 0.4291, 0.25], ["C", "8f", 0.0377, 0.0975, 0.8185], ["C", "8f", 0.0412, 0.1342, 0.3278], ["C", "8f", 0.0815, 0.0176, 0.3996], ["C", "8f", 0.1512, 0.2473, 0.5452], ["C", "8f", 0.1619, 0.0245, 0.5467], ["C", "8f", 0.1945, 0.1359, 0.6151], ["Cl", "8f", 0.0957, 0.4228, 0.0118]]}}, "values": {"formation_energy_eV_per_atom": -0.166, "energy_above_hull_meV_per_atom": 185, "cohesive_energy_eV_per_atom": 5.16, "band_gap_eV": 2.88, "gap_is_direct": false, "least_direct_gap_eV": 2.9, "density_g_per_cm3": 2.07, "volume_Å3_per_atom": 11.65, "magnetic_order": "none", "covalent_groups_of_non_metals_per_formula_unit": {"C12H8N2": 1}, "dimensions_of_bonding": 1, "is_polar": false, "nearest_neighbours_Å": {"H–C": 1.08, "N–C": 1.32, "C–C": 1.36, "N–Cd": 2.36, "Cd–Cl": 2.57}, "neighbours": {"N": "2 C at 1.32 and 1.35 Å (119° apart) and 1 Cd at 2.36 Å", "H1, H2, H3 and H4": "1 C at 1.08 to 1.09 Å", "Cd": "2 N at 2.36 Å and 4 Cl (2 at 2.57 and 2 at 2.74 Å) [CdN₂Cl₄ octahedron, angles 71 to 106°]", "C1, C5 and C6": "1 H at 1.08 to 1.09 Å and 2 C at 1.36 to 1.43 Å (C–C–C 119 to 121°)", "C2": "1 N at 1.35 Å and 2 C at 1.41 and 1.44 Å", "C3": "3 C (2 at 1.41 and 1 at 1.43 Å)", "C4": "1 H at 1.09 Å, 1 N at 1.32 Å and 1 C at 1.40 Å (N–C–C 123°)", "Cl": "2 Cd at 2.57 and 2.74 Å (94° apart)"}, "shortest_distances_of_other_pairs_Å": {"Cd–Cd": 3.89}, "lowest_mixture_of_other_formulas": [{"formula": "C", "share_of_atoms": 0.46}, {"formula": "Cd(NH3)2Cl2", "space_group": "C2/m", "share_of_atoms": 0.44, "formation_energy_eV_per_atom": -0.738, "structure_is_from": "the Materials Project"}, {"formula": "CH4", "space_group": "I-43m", "share_of_atoms": 0.1, "formation_energy_eV_per_atom": -0.258, "structure_is_from": "the Materials Project"}], "energy_above_that_mixture_meV_per_atom": 185}, "measured": ["Measured at 298 K: a = 16.969 Å, b = 10.515 Å, c = 7.238 Å and β = 110.71° (Li et al., Zeitschrift für Kristallographie - New Crystal Structures, 2020; COD 8105292). The relaxed volume is 3.6% smaller. In the measured cell, the relaxed fractional coordinates put every atom but H within 0.11 Å of its measured place, and every H within 0.23 Å. A measured place of H is often rough, above all where it was found with X-rays, which hardly see H and put it too near the atom that it is bonded to."], "notes_on_the_results": {"notes": ["DFT reaches this structure both by itself and after a learned potential has taken the relaxation's first steps. No distortion of lower symmetry was looked for, except any that an order of spins or orbitals brings, so the crystal may be unstable against one.", "In a separate calculation of its elastic constants at 0 K, a strain lowered the structure's energy, so it came out mechanically unstable. These values are for it undistorted.", "Through its 2 N and 4 Cl, Cd shares edges with 2 Cd. That count leaves out C.", "The strongest bonds, judged by their lengths, form chains, and the shortest contact between those is H–Cl at 2.60 Å. Between atoms other than H it is C–C at 3.20 Å.", "No moments survive from a start with parallel spins.", "The band gap is indirect, from a point near k = (0.52, 0, −0.11) to the zone-boundary point k = (1, 0, 0). At their nearest, the two edges' k-points lie 0.25 Å⁻¹ apart. The least direct gap lies at the zone-boundary point k = (1, 0, 0). Here k is in the reciprocal axes of the conventional cell."]}, "run_times": {"relaxation_and_ground_state": ["The learned potential PET-MAD, first guess at the structure, which DFT may not use (50 atoms): 30 s on 4 vCPUs (AMD EPYC).", "r²SCAN+rVV10 single point, 2 runs (50 atoms, 24 k-points, spin-polarised): 16 s each on 16 vCPUs (AMD EPYC).", "r²SCAN+rVV10 relaxation, 5 runs (50 atoms): from 12 s (24 k-points, 2 steps) to 24 s (24 k-points, 10 steps) on 16 vCPUs (AMD EPYC), summing to 86 s.", "r²SCAN+rVV10 single point with band energies, 3 runs (50 atoms, 24 k-points): from 12 s (bands at 17 k-points) to 28 s (bands at 69 k-points) on 16 vCPUs (AMD EPYC), summing to 56 s.", "Together these used 48 vCPU-minutes."]}}